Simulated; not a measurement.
{"formula": "Ba6RhO2", "space_group": "P-1", "property": "magnetic ground state among collinear orders", "method": {"name": "r²SCAN+rVV10", "program": "dft", "known_error": "On metals with no moment on V to Ni or in an f shell in our tests, it told rightly whether a magnet has a net moment or is an antiferromagnet in 4 of 7, gave moments to 7 of 18 that have no magnetic order, and made weak magnets' moments several times too large. Its competing phases and elements may have used any of our builds. Put on one zero, their energies agreed within 0.13 meV per atom in nine of ten, but about one magnetic run in fifty ended in another state."}, "notes": ["The moments are spins alone, and a site's is that within a sphere whose radius is about 0.4 of its atom's shortest bond.", "A label such as Ba1 counts that element's sites, in the structure's order.", "This is the lowest state found from 18 collinear starts."], "structure": {"cell": {"a": 7.6, "b": 7.975, "c": 13.125, "alpha": 98.73, "beta": 90.24, "gamma": 93.92}, "sites": [["Ba", "2i", 0.1028, 0.2245, 0.4726], ["Ba", "2i", 0.1545, 0.307, 0.1321], ["Ba", "2i", 0.1714, 0.1183, 0.8225], ["Ba", "2i", 0.3249, 0.6833, 0.6966], ["Ba", "2i", 0.3419, 0.8164, 0.0079], ["Ba", "2i", 0.3906, 0.8138, 0.3849], ["Rh", "2i", 0.2547, 0.9637, 0.5797], ["O", "2i", 0.1529, 0.8087, 0.8444], ["O", "2i", 0.3247, 0.1306, 1.0005]], "relaxed_in": "r²SCAN+rVV10", "starting_structure": "a calculated one from the Alexandria database"}, "values": {"magnetic_order": "antiferromagnetic", "kind_of_order_is_decided_in_this_method": true, "net_moment_μB_per_formula_unit": 0.0, "site_moments_μB": {"Ba1": [0.01, -0.01], "Ba3": [0.01, -0.01], "Ba6": [0.03, -0.03], "Rh": [0.01, -0.01], "O2": [0.01, -0.01]}}, "ground_state": {"method": "r²SCAN+rVV10", "program": "dft", "energy_above_hull_meV_per_atom": null}, "notes_on_the_results": {"notes": ["The spin density's absolute value adds up to 1.94 μB per formula unit, and the moments within atomic spheres, without their signs, to 0.07. Before it's relaxed, this state lies 12.7 meV per atom below the one without spin. Another pattern of the spins is too close in energy to rank, so the pattern is in doubt, and with it the bands near the Fermi level. DFT often gives a metal weak moments that the real one lacks, so this one's may not be real.", "The energy above the hull has no value, since the competing phases weren't searched for spins that no one atom holds, which could lower them too. The crystal's state without spin lies at least 95 meV per atom above the hull, by our list of measured and predicted phases in the same method, and perhaps much more."]}}